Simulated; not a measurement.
{"series": "Wet etching of Si(C₂H₅)(CH₃)₂–OSiH₃, with 3 further water molecules", "what_changes": "the etchant", "about": "These values are gathered from the members' own records, and the series may have further members that aren't given here. A pair of members is compared in the methods that have both. The methods disagree on it if two put it in opposite orders, each by more than any stated margin, and it's otherwise too close to tell if one is within that margin. Signs are counted likewise. A percentage is null where the mean size is within the margin. Agreement between methods doesn't show that they're right.", "quantities": [{"quantity": "the free-energy barrier at 25 °C, in kJ/mol, as the largest rise from the separate reactants, their complex or an intermediate", "methods_and_checks": ["Each cluster is a free molecule, whose name gives the bond that breaks after a dash, or as atoms 1 and 2 of its SMILES, and one step's rate isn't a film's etch rate. The functionals' values are def2-TZVPD single points by PySCF 2.15.1, in SMD water unless another continuum is named, on B3LYP-D4's structures, which a learned potential proposed, and with B3LYP-D4's vibrations. Any CCSD(T) is Psi4 1.11's DLPNO, with MP2's correction to the basis limit and ωB97M-V's solvation. The separate reactants are the cluster alone, and the etchant with its waters, each at 1 mol/L but for water, which is pure. Every method's barrier is along the path whose top is the lowest found by ωB97M-V, though it may start from a minimum beside that path, and every method's highest free energy is on that same path, which needn't be the lowest by the other methods. These calculations missed their check against measurements. ωB97M-V's barriers are 13 kJ/mol (17%) off on average for molecules in water, and order 49 of 53 clearly different pairs rightly, but its differences are about as far off as the measured ones are large. Against films' etch rates it's 27 kJ/mol (30%) off for Si, Ge and their compounds, and 44 (54%) too low for metals' oxides. It orders only 24 of 35 clear pairs of films rightly, and wrongly makes nitride faster than silica in dilute HF, and Ge slower than Si in H₂O₂.", {"for": ["OH⁻", "H₃O⁺ (hydrolysis)", "water, helped by H₃PO₄"], "about": "Water's own path also runs in such a bath, so a barrier above water's doesn't mean that this etchant slows the step."}, {"for": ["H₃O⁺ (hydrolysis)"], "about": "H₃O⁺ has to stay beside the bond, and one of its own few waters attacks, so its barrier is probably higher than in a bath. "}, {"for": ["HF with H₃O⁺"], "about": "The etchant's parts start together, and the cost of bringing them together from a dilute bath is left out."}], "members": [{"member": "water", "note": "Direct.", "ωB97M-V": 136.1, "PBE0-D3(BJ)": 136.7, "r²SCAN-D4": 132.7, "LC-ωPBE-D3(BJ)": 137.2, "ωB97M-V in C-PCM": 157.9}, {"member": "OH⁻", "note": "Associative.", "ωB97M-V": 70.1, "PBE0-D3(BJ)": 79.2, "r²SCAN-D4": 72.2, "LC-ωPBE-D3(BJ)": 79.9, "ωB97M-V in C-PCM": 68.5}, {"member": "H₃O⁺ (hydrolysis)", "note": "Direct.", "PBE0-D3(BJ)": 103.7, "r²SCAN-D4": 106.1, "LC-ωPBE-D3(BJ)": 101.5, "ωB97M-V in C-PCM": 103.7}, {"member": "HF", "note": "Direct.", "ωB97M-V": 105.2, "PBE0-D3(BJ)": 109.9, "r²SCAN-D4": 99.2, "LC-ωPBE-D3(BJ)": 109.3, "ωB97M-V in C-PCM": 119.5}, {"member": "F⁻", "note": "Associative.", "ωB97M-V": 88.9, "PBE0-D3(BJ)": 99.1, "r²SCAN-D4": 91.1, "LC-ωPBE-D3(BJ)": 99.8, "ωB97M-V in C-PCM": 88.3}, {"member": "HF₂⁻", "note": "Associative.", "ωB97M-V": 95.9, "PBE0-D3(BJ)": 103.3, "r²SCAN-D4": 95.6, "LC-ωPBE-D3(BJ)": 105.4, "ωB97M-V in C-PCM": 97.9}, {"member": "HF with H₃O⁺", "note": "Direct. Its zero leaves out the coming together of HF and H₃O⁺ from a dilute bath, whose free energy is +21 kJ/mol by ωB97M-V at 1 mol/L, from three waters round each.", "ωB97M-V": 79.4, "PBE0-D3(BJ)": 87.1, "r²SCAN-D4": 86.1, "LC-ωPBE-D3(BJ)": 84.2, "ωB97M-V in C-PCM": 81.2}, {"member": "water, helped by H₃PO₄", "note": "Direct.", "ωB97M-V": 99.0, "PBE0-D3(BJ)": 102.2, "r²SCAN-D4": 101.7, "LC-ωPBE-D3(BJ)": 100.1, "ωB97M-V in C-PCM": 110.7}]}, {"quantity": "the path's highest free energy above the separate reactants at 25 °C, in kJ/mol", "methods_and_checks": ["Each cluster is a free molecule, whose name gives the bond that breaks after a dash, or as atoms 1 and 2 of its SMILES, and one step's rate isn't a film's etch rate. The functionals' values are def2-TZVPD single points by PySCF 2.15.1, in SMD water unless another continuum is named, on B3LYP-D4's structures, which a learned potential proposed, and with B3LYP-D4's vibrations. Any CCSD(T) is Psi4 1.11's DLPNO, with MP2's correction to the basis limit and ωB97M-V's solvation. The separate reactants are the cluster alone, and the etchant with its waters, each at 1 mol/L but for water, which is pure. Every method's barrier is along the path whose top is the lowest found by ωB97M-V, though it may start from a minimum beside that path, and every method's highest free energy is on that same path, which needn't be the lowest by the other methods. These calculations missed their check against measurements. ωB97M-V's barriers are 13 kJ/mol (17%) off on average for molecules in water, and order 49 of 53 clearly different pairs rightly, but its differences are about as far off as the measured ones are large. Against films' etch rates it's 27 kJ/mol (30%) off for Si, Ge and their compounds, and 44 (54%) too low for metals' oxides. It orders only 24 of 35 clear pairs of films rightly, and wrongly makes nitride faster than silica in dilute HF, and Ge slower than Si in H₂O₂.", {"for": ["OH⁻", "H₃O⁺ (hydrolysis)", "water, helped by H₃PO₄"], "about": "Water's own path also runs in such a bath, so a barrier above water's doesn't mean that this etchant slows the step."}, {"for": ["H₃O⁺ (hydrolysis)"], "about": "H₃O⁺ has to stay beside the bond, and one of its own few waters attacks, so its barrier is probably higher than in a bath. "}, {"for": ["HF with H₃O⁺"], "about": "The etchant's parts start together, and the cost of bringing them together from a dilute bath is left out."}], "members": [{"member": "water", "ωB97M-V": 136.1, "PBE0-D3(BJ)": 136.7, "r²SCAN-D4": 132.7, "LC-ωPBE-D3(BJ)": 137.2, "ωB97M-V in C-PCM": 157.9}, {"member": "OH⁻", "ωB97M-V": 70.1, "PBE0-D3(BJ)": 79.2, "r²SCAN-D4": 72.2, "LC-ωPBE-D3(BJ)": 79.9, "ωB97M-V in C-PCM": 68.5}, {"member": "H₃O⁺ (hydrolysis)", "PBE0-D3(BJ)": 103.7, "r²SCAN-D4": 106.1, "LC-ωPBE-D3(BJ)": 101.5, "ωB97M-V in C-PCM": 103.7}, {"member": "HF", "ωB97M-V": 105.2, "PBE0-D3(BJ)": 109.9, "r²SCAN-D4": 99.2, "LC-ωPBE-D3(BJ)": 109.3, "ωB97M-V in C-PCM": 119.5}, {"member": "F⁻", "ωB97M-V": 88.9, "PBE0-D3(BJ)": 99.1, "r²SCAN-D4": 91.1, "LC-ωPBE-D3(BJ)": 99.8, "ωB97M-V in C-PCM": 88.3}, {"member": "HF₂⁻", "ωB97M-V": 95.9, "PBE0-D3(BJ)": 103.3, "r²SCAN-D4": 95.6, "LC-ωPBE-D3(BJ)": 105.4, "ωB97M-V in C-PCM": 97.9}, {"member": "HF with H₃O⁺", "ωB97M-V": 79.4, "PBE0-D3(BJ)": 87.1, "r²SCAN-D4": 86.1, "LC-ωPBE-D3(BJ)": 84.2, "ωB97M-V in C-PCM": 81.2}, {"member": "water, helped by H₃PO₄", "ωB97M-V": 99.0, "PBE0-D3(BJ)": 102.2, "r²SCAN-D4": 101.7, "LC-ωPBE-D3(BJ)": 100.1, "ωB97M-V in C-PCM": 110.7}]}, {"quantity": "the free energy of the whole reaction with the neutral reagent, between separate molecules with no explicit water at 25 °C, in kJ/mol", "methods_and_checks": ["Each cluster is a free molecule, whose name gives the bond that breaks after a dash, or as atoms 1 and 2 of its SMILES, and one step's rate isn't a film's etch rate. The functionals' values are def2-TZVPD single points by PySCF 2.15.1, in SMD water unless another continuum is named, on B3LYP-D4's structures, which a learned potential proposed, and with B3LYP-D4's vibrations. Any CCSD(T) is Psi4 1.11's DLPNO, with MP2's correction to the basis limit and ωB97M-V's solvation. The separate reactants are the cluster alone, and the etchant with its waters, each at 1 mol/L but for water, which is pure.", "Against eight measured equilibria, ωB97M-V's net reactions are 28 kJ/mol (109%) too favourable for the four in which HF replaces a borate's OH, and 6 (47%) off on average for the rest.", {"for": ["HF"], "about": "Against the NBS tables (Wagman et al., J. Phys. Chem. Ref. Data 11, Suppl. 2, 1982), ωB97M-V in SMD hydrates a lone HF 14 kJ/mol (43%) too weakly, and a water 4 kJ/mol (16%) too strongly, which by itself makes the side with HF too high."}], "members": [{"member": "water", "ωB97M-V": 8.2, "PBE0-D3(BJ)": 9.1, "r²SCAN-D4": 7.6, "LC-ωPBE-D3(BJ)": 10.9, "CCSD(T)": 9.9, "ωB97M-V in C-PCM": 9.0}, {"member": "HF", "ωB97M-V": -35.5, "PBE0-D3(BJ)": -32.9, "r²SCAN-D4": -38.0, "LC-ωPBE-D3(BJ)": -31.9, "CCSD(T)": -32.9, "ωB97M-V in C-PCM": -32.2}], "agreement": {"margin": 4.0, "all methods": {"on_each_member's_sign": {"agree": 2, "disagree": 0}, "on_each_pair's_order": {"agree": 1, "disagree": 0}}, "PBE0-D3(BJ) against ωB97M-V": {"on_each_member's_sign": {"agree": 2, "disagree": 0}, "on_each_pair's_order": {"agree": 1, "disagree": 0}, "mean_difference": 1.75, "mean_absolute_difference_as_percent_of_the_mean_size": 8.0, "mean_absolute_difference_in_changes_between_members_as_percent_of_their_mean_size": 3.9}, "r²SCAN-D4 against ωB97M-V": {"on_each_member's_sign": {"agree": 2, "disagree": 0}, "on_each_pair's_order": {"agree": 1, "disagree": 0}, "mean_difference": -1.55, "mean_absolute_difference_as_percent_of_the_mean_size": 7.1, "mean_absolute_difference_in_changes_between_members_as_percent_of_their_mean_size": 4.3}, "LC-ωPBE-D3(BJ) against ωB97M-V": {"on_each_member's_sign": {"agree": 2, "disagree": 0}, "on_each_pair's_order": {"agree": 1, "disagree": 0}, "mean_difference": 3.15, "mean_absolute_difference_as_percent_of_the_mean_size": 14.4, "mean_absolute_difference_in_changes_between_members_as_percent_of_their_mean_size": 2.1}, "CCSD(T) against ωB97M-V": {"on_each_member's_sign": {"agree": 2, "disagree": 0}, "on_each_pair's_order": {"agree": 1, "disagree": 0}, "mean_difference": 2.15, "mean_absolute_difference_as_percent_of_the_mean_size": 9.8, "mean_absolute_difference_in_changes_between_members_as_percent_of_their_mean_size": 2.1}, "ωB97M-V in C-PCM against ωB97M-V": {"on_each_member's_sign": {"agree": 2, "disagree": 0}, "on_each_pair's_order": {"agree": 1, "disagree": 0}, "mean_difference": 2.05, "mean_absolute_difference_as_percent_of_the_mean_size": 9.4, "mean_absolute_difference_in_changes_between_members_as_percent_of_their_mean_size": 5.7}}}]}